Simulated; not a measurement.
{"formula": "AgNO3", "space_group": "R3m", "property": "spontaneous polarisation and its reversal", "method": {"name": "r²SCAN, by the Berry phase along a path from a relaxed non-polar structure, at 0 K", "program": "The DFT code, with our own scripts for that structure, the path, the branch and the barrier", "known_error": "In our tests on 22 ferroelectric phases, the polarisation at 0 K was typically 28% from the one measured at finite temperature and usually too high, by half or more in all five with barriers under 5 meV per atom. At worst it was 6.6 times the measured one in SrBi₂Ta₂O₉ and 3.5 times in Sn₂P₂S₆, or 1.9 and 2.3 times other published values, which we took up only after seeing those misses. No measurement tests the barrier or the field."}, "notes": ["The polarisation is the change from the reference, a non-polar structure halfway to the reversed crystal, on the one branch that the Berry phase follows over 6 points of a path from there to the crystal, which are interpolated and not relaxed. It is the charge that this route carries, and one that moves other atoms, or turns whole molecules, can give another size or the opposite sign.", "The reference was relaxed with its symmetry held, and is given with its own axes, origin and order of sites.", "The shifts of the crystal's sites run from the reference to the crystal, and are measured from the mean of the O atoms.", "The search went on to far references, which take a large shear, or a shift of over 1.2 Å for some atom or 0.56 Å as a root mean square.", "Of two far references that were found, DFT was given only the one that a learned potential, PET-OMat, chose after relaxing each itself. No value here is the potential's.", "References were sought only in the crystal's primitive cell. An antipolar order that needs a larger cell wasn't tried, and could lie far lower, even below the crystal.", "The remaining notes are on the crystal's structure and ground state.", "A real form can lie above another if it is made at high pressure or temperature. DFT can also misrank two forms, as r²SCAN puts rutile above anatase, and hcp Co above bcc.", "r²SCAN puts Cu's and Ag's filled d levels too high, so such a compound's gap is typically 0.8 to 1.5 eV too narrow, and can close."], "caution": "Some of these results are doubtful; see the notes after them.", "structure": {"cell": {"a": 5.087, "c": 8.172}, "sites": [["Ag", "3a", 0, 0, 0], ["N", "3a", 0, 0, 0.4203], ["O", "9b", 0.1423, 0.8577, 0.4179]], "relaxed_in": "r²SCAN", "starting_structure": "a calculated one from the Materials Project"}, "values": {"spontaneous_polarisation_μC_per_cm2": 17.4, "switching_barrier_upper_bound_meV_per_atom": 8.8, "polar_well_depth_upper_bound_meV_per_atom": -8.8, "ideal_switching_field_upper_bound_MV_per_cm": null, "its_components_along_the_axes_μC_per_cm2": {"c": 17.4}, "quanta_between_branches_μC_per_cm2": {"c": 214}, "shifts_along_the_polarisation_Å": {"Ag": 0.67, "N": 0.02, "O": 0.0}, "reference_band_gap_eV": 1.99, "reference_energy_above_the_crystal_meV_per_atom": -8.8, "reference_structure": {"space_group": "R32", "cell": {"a": 5.059, "c": 8.992}, "sites": [["Ag", "3a", 0, 0, 0], ["N", "3b", 0, 0, 0.5], ["O", "9e", 0.2484, 0, 0.5]]}}, "ground_state": {"method": "r²SCAN", "program": "dft", "energy_above_hull_meV_per_atom": 24, "magnetic_order": "none"}, "notes_on_the_results": {"notes": ["Barrier to reversal: at most 8.8 meV per atom, which is the rise out of the reference, since that lies lower. The energy falls all the way to it, so the crystal is barely a minimum, if it is one at all. The points between the two are interpolated and not relaxed, and another route could be easier.", "No switching field is given, since the path doesn't rise clearly above the crystal.", "The path has a gap at every point that was calculated.", "A far one, in space group Pm-3m, lies 1773 meV per atom above the crystal. It gives no polarisation, since it has no gap, or one under 0.15 eV, in r²SCAN (whose gaps are usually too narrow).", "The reference lies below the crystal, so the crystal is at best metastable.", "The remaining notes are on the crystal's structure and ground state.", "The crystal lies 24 meV per atom above another structure of this formula, one from the Materials Project in space group Pbca."]}, "run_times": {"this_property": ["r²SCAN relaxation, 4 runs (5 atoms): from 4 s (175 k-points, 2 steps) to 27 s (864 k-points, 14 steps) on 4 vCPUs, summing to 53 s.", "r²SCAN single point, 2 runs (5 atoms): 3 s (2,048 k-points) and 7 s (9×9×9 k-mesh) on 4 vCPUs.", "r²SCAN single point with band energies, 3 runs (5 atoms, 175 k-points): from 5 s (bands at 33 k-points) to 11 s (bands at 97 k-points) on 4 vCPUs (Intel Xeon), summing to 21 s.", "r²SCAN single point with Berry-phase polarisation, 6 runs (5 atoms, 8×8×8 k-mesh): 6 to 12 s each on 4 vCPUs (Intel Xeon), summing to 51 s.", "The learned potential PET-OMat, screening of polarisation-switching paths (5 atoms, 2 paths): 13 s on 4 vCPUs (AMD EPYC).", "Together these used 9.9 vCPU-minutes."]}}